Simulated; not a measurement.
{"formula": "Cu3Sn", "space_group": "Cmcm", "property": "plasma frequency and Fermi velocity", "method": {"name": "r²SCAN", "program": "The DFT code and BoltzTraP2 26.3.1", "known_error": "In our tests on 28 metals, its plasma frequencies missed the measured ones by 13% in the median and were mostly too high, most of all in the magnets Fe and FeSn, at 1.7 and 2.6 times the measured."}, "notes": ["The remaining notes are on the crystal's structure and ground state.", "r²SCAN puts grey tin, the reference for Sn, about 0.1 eV per atom too far below white tin, the metal (against the real difference in Mehl et al., arXiv:2010.07168). So a metal's formation energy can be about 0.1 eV too high for each Sn atom, as our fit to measured intermetallics also finds, with a wide scatter. That changes its energy above the hull only where elemental Sn is a competing phase."], "caution": "Some of these results are doubtful; see the notes after them.", "values": {"plasma_frequency_eV": null, "rms_fermi_velocity_1e5_m_per_s": null, "resistivity_times_mean_free_path_1e-16_ohm_m2": null}, "structure": {"cell": {"a": 5.496, "b": 47.866, "c": 4.269}, "sites": [["Cu", "4c", 0, 0.0301, 0.25], ["Cu", "4c", 0, 0.1291, 0.25], ["Cu", "4c", 0, 0.2295, 0.25], ["Cu", "4c", 0, 0.3298, 0.25], ["Cu", "4c", 0, 0.4306, 0.25], ["Cu", "8g", 0.2366, 0.9843, 0.25], ["Cu", "8g", 0.2429, 0.5843, 0.25], ["Cu", "8g", 0.2451, 0.6845, 0.25], ["Cu", "8g", 0.2464, 0.7846, 0.25], ["Cu", "8g", 0.2486, 0.8845, 0.25], ["Sn", "4c", 0, 0.534, 0.25], ["Sn", "4c", 0, 0.6345, 0.25], ["Sn", "4c", 0, 0.7346, 0.25], ["Sn", "4c", 0, 0.8344, 0.25], ["Sn", "4c", 0, 0.9335, 0.25]], "relaxed_in": "r²SCAN", "starting_structure": "a measured one from the Crystallography Open Database"}, "ground_state": {"method": "r²SCAN", "program": "dft", "energy_above_hull_meV_per_atom": 31, "magnetic_order": "none"}, "notes_on_the_results": {"notes": ["BoltzTraP2 interpolated the bands from 1290 irreducible k-points. The sums over the Fermi surface are at 300 K, without spin–orbit coupling. The plasma frequency is Drude's, unscreened. All electrons are taken to have one mean free path λ, which isn't calculated. Correlations that make electrons heavier are left out. The figures below failed a check, so they are only a guide, and aren't given as values.", "The plasma frequency is 6.90 eV along c, 6.07 along a and 5.32 along b, with a root mean square of 6.13. The root-mean-square velocity is 9.24 × 10⁵ m/s.", "The resistivity times λ is 9.88 × 10⁻¹⁶ Ω m² along c, 12.8 along a and 17.0 along b, with a harmonic mean of 12.6.", "These figures aren't quite converged: between the two densest k-meshes that were used, the lowest, the middle and the highest plasma frequency differ by 0.52, 0.24 and 0.12 eV, and their root mean square by 4%.", "These figures fail our check of the slopes at some points, where the interpolated ones are about 7% too shallow."]}, "run_times": {"this_property": ["r²SCAN single point with band energies, 19 runs (40 atoms, 84 k-points): from 72 s (bands at 40 k-points) to 14 min (bands at 210 k-points) on 16 vCPUs (AMD EPYC), summing to 98 min.", "BoltzTraP2, band interpolation and Boltzmann transport, 5 runs (40 atoms): from 6 s (18 bands, 40 irreducible k-points) to 18 s (20 bands, 1,290 irreducible k-points) on 4 vCPUs (Intel Xeon), summing to 54 s.", "Together these used 26 vCPU-hours."]}}